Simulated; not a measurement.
{"formula": "Ba2CuTeO6", "space_group": "C2/m", "property": "the optical frequencies, with the atoms that move in each", "method": {"name": "lattice dynamics at Γ, starting from the crystal as relaxed in PBE+D3", "program": "our DFT code", "run_in": "PBE+D3", "as_run": ["Our DFT code calculated the vibrations at Γ by perturbation theory in PBE+D3, for the relaxed crystal, in its magnetic order and averaged over that order's domains."], "in_general": "The harmonic frequencies at the zone centre of the primitive cell are calculated in the ground state's own method and magnetic order, for a metal or an insulator. They leave out the longitudinal shift, anharmonicity and the rest of the zone, so they can't show that a crystal is stable. Against 15 or more crystals' measurements, r²SCAN's and HSE06's highest frequency was typically 2 or 3% off, more if soft. Our DFT code gives the force constants, or VASP the forces on displaced atoms, from which our own scripts take them. The scripts impose the crystal's symmetry and the acoustic sum rule, and find the modes."}, "notes": ["Our DFT code calculated the vibrations at Γ by perturbation theory in PBE+D3, for the relaxed crystal, in its magnetic order and averaged over that order's domains."], "values": {"lowest_optical_vibration_at_Γ_in_cm⁻¹": 49, "highest_vibration_at_Γ_without_the_longitudinal_shift_in_cm⁻¹": 643}, "structure": {"cell": {"a": 10.396, "b": 5.71, "c": 10.189, "beta": 106.95}, "sites": [["Ba", "4i", 0.1317, 0, 0.386], ["Ba", "4i", 0.2847, 0, 0.8525], ["Cu", "4i", 0.4069, 0, 0.2137], ["Te", "2a", 0, 0, 0], ["Te", "2d", 0, 0.5, 0.5], ["O", "4i", 0.1675, 0, 0.1457], ["O", "4i", 0.3601, 0, 0.5923], ["O", "8j", 0.0788, 0.2449, 0.9092], ["O", "8j", 0.0986, 0.2684, 0.6338]], "relaxed_in": "PBE+D3", "starting_structure": "a calculated one from the Open Quantum Materials Database"}, "notes_on_the_results": {"notes": ["Optical vibrations at Γ in cm⁻¹, each with the element that has the largest share of its kinetic energy: 49 (55% Ba), 58 (50% Ba), 70 (74% Ba), 81 (47% Ba), 83 (82% Ba), 90 (83% Ba), 95 (92% Ba), 101 (54% O), 102 (64% Ba), 114 (97% Ba), 114 (56% Ba), 120 (51% O), 121 (58% Cu), 124 (57% Ba), 125 (50% Ba), 128 (66% Cu), 140 (44% Ba), 141 (40% Te), 151 (87% O), 162 (62% O), 166 (85% O), 179 (57% O), 189 (72% Te), 208 (85% O), 229 (98% O), 230 (85% O), 243 (62% O), 250 (73% Cu), 250 (53% Cu), 261 (73% O), 283 (57% O), 300 (93% O), 314 (70% O), 317 (59% O), 330 (85% O), 331 (100% O), 342 (68% O), 342 (99% O), 363 (70% O), 368 (77% O), 371 (100% O), 376 (99% O), 388 (99% O), 415 (84% O), 453 (95% O), 533 (97% O), 539 (100% O), 547 (100% O), 551 (100% O), 555 (88% O), 563 (91% O), 572 (87% O), 597 (87% O), 600 (95% O), 632 (100% O), 641 (86% O), 643 (98% O). In a polar crystal these are the transverse frequencies.", "Each element's frequency in cm⁻¹, if one of its atoms moved in every primitive cell, all in step, with the other atoms held, as a root mean square over sites and directions: Ba 103, Cu 212, Te 284 and O 403. The root mean square of all the frequencies at Γ, with the three acoustic ones as zero, is 335 cm⁻¹."]}, "run_times": {"this_calculation": ["Our DFT code, PBE+D3 DFPT Γ-point phonons with their ground state (40 atoms, 48 k-points, spin-polarised): 6.4 h on 16 vCPUs (AMD EPYC)."]}}